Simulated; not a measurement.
{"material": "amorphous SiO₂/largely crystalline HfO₂ with an oxide layer of Sc, at 3.6×10¹⁴ cations/cm²", "family": "thinner and thicker dipole layers between amorphous silica and largely crystalline hafnia", "design": {"dopant": "Sc", "codopant": null, "share": 50, "cations": 4}, "added_cations_1e14_per_cm2": {"Sc": 3.63}, "method": "Learned potentials made this structure. NEP89 quenched the two films, and PET-MAD relaxed them, and then, with every mass set to 25 u, melted the middle of the stack at 5000 K, held it at 3200 K for 4.5 ps, cooled it to 1400 K in 9 ps and then to 100 K, and relaxed it. r²SCAN at 500 eV (PAW, Γ point, dipole correction) then relaxed it for up to 12 steps, towards 0.12 eV/Å. Atoms tagged 0 stayed where the potentials put them, and those tagged 2 moved as one body. The undoped stacks' and crystalline oxides' values were calculated beforehand in the DFT code, with the same PAW files. A threshold shift is the vacuum step of a blank, which is the same stack with a layer of HfO₂, less this stack's. The blank's layer has as many cations as this one. What HSE06 adds to the blank is taken from a blank with eight. No cell was tested for whether bonds still join the silica to the hafnia.", "check_against_measurements": "At this dose the method failed its check. With La, Al and Y, mean shifts from the blank were 0.165 V off, where predicting no shift gives 0.166, though the three came out in the measured order. From the stack with no layer, which wasn't the check's zero, they were 0.05 V off. The measured values were interpolated or scaled from other doses, and the other elements and quantities are unchecked at this one. Measured with Sc alone, in other stacks: −0.05 V for a whole film of its oxide, with fixed charge taken out (Adachi et al., ECS Transactions 11(4), 157, 2007).", "limits": "There is no silicon channel, gate metal or fixed charge, and the layer was put at the interface by hand. The potentials have no explicit long-range electrostatics. PET-MAD's energies favour large dipoles more than r²SCAN's do, so it probably exaggerates differences between layers. The slab's free faces can set its gap. The melt's height is fixed by an assumed volume for each oxide, which the added thickness mostly repeats.", "note": "This is one small glass. Its step scatters from glass to glass by 0.6 to 1.2 V, depending on the layer, so only the mean of many is a prediction. A state's shares are as the DFT code divides it among the atoms, and another division would give other shares.", "zero_of_the_shifts": "The blank only adds HfO₂ to HfO₂, which should shift nothing, yet its vacuum step lies 0.21 ± 0.05 V from that of the stack with no layer, for an unknown cause. So the zero of these shifts is unsure by about that much, and those from the blank were mostly more negative than the measured ones. This layer's mean shift is negative from the blank and positive from the stack with no layer, so the calculation doesn't show which way it moves a threshold.", "threshold_shift_of_all_cells_V": {"mean": -0.007, "standard_error": 0.067, "cells": 128, "mean_from_the_stack_with_no_layer": 0.206}, "r2SCAN": {"vacuum_step_hafnia_less_silica_eV": -1.989, "slab_gap_eV": 3.935, "highest_filled_state_shares": {"O": 0.95, "Si": 0.03, "Hf": 0.0, "Sc": 0.01}, "lowest_empty_state_shares": {"O": 0.43, "Si": 0.0, "Hf": 0.54, "Sc": 0.03}, "threshold_shift_V": 0.567, "largest_force_left_eV_per_angstrom": 0.106, "dopants": {"Sc": {"effective_coordination_number": 5.19, "oxygen_bond_angstrom": 2.102, "share_of_its_oxygens_on_Si": 0.5, "share_of_its_oxygens_on_Hf": 0.73}}, "Si_O_Si_bridges": 40, "oxygens_on_one_Si": 16, "O_O_bonds": 0}, "HSE06_on_that_structure": {"vacuum_step_hafnia_less_silica_eV": -2.156, "slab_gap_eV": 4.961}, "structure_from_the_learned_potentials": {"cell_angstrom": [10.5, 10.5, 27.0], "elements": "O Si Si Si O O O Si O O O O O O O Si O O Si Si O O Si O O Si O O Si O Si O Si O Si O O O Si O O O O O Si Si O O O Si O O O O Si O O Si O O O O O Si O Si O Si Si Si O O O O Hf O O O Hf Hf O Hf O Hf Hf O O Hf O O O O Hf O O O O Hf Hf O O O Hf O O Hf O O O O Hf O Hf Hf O O Hf Hf Hf O O O O O O O O O Hf O O Hf Hf Hf Hf O O O O Hf O O O O O Sc Sc Sc O O O O Sc O", "tags": "0001010110010101001110110111000101111000000100001001010101111010110001011212121111122222121211121222222211212221121212112122121111212212112221111111111111", "positions_angstrom": [[7.743, 0.365, 5.389], [9.655, 6.299, 8.008], [7.18, 1.645, 6.264], [8.937, 5.97, 11.014], [1.966, 5.513, 5.591], [2.758, 4.182, 9.522], [10.245, 7.582, 7.223], [2.219, 8.434, 9.926], [10.093, 0.487, 10.494], [6.762, 8.245, 5.194], [7.498, 1.3, 7.842], [1.997, 6.829, 9.62], [8.402, 5.485, 7.357], [3.766, 2.234, 12.78], [0.429, 5.288, 7.929], [10.432, 3.492, 11.671], [3.124, 0.401, 6.615], [3.268, 7.054, 7.353], [10.127, 9.586, 11.312], [3.004, 5.68, 10.194], [7.555, 5.115, 11.248], [9.973, 4.476, 5.637], [6.796, 5.059, 12.719], [6.289, 8.666, 12.207], [5.882, 6.712, 7.182], [9.01, 6.592, 13.751], [8.695, 8.976, 10.878], [6.797, 10.226, 9.955], [1.796, 0.036, 7.485], [5.55, 1.588, 6.064], [4.544, 6.226, 7.94], [0.838, 8.752, 10.716], [3.195, 3.532, 8.032], [9.168, 6.561, 9.535], [2.59, 4.104, 16.349], [10.22, 5.064, 11.446], [1.36, 3.383, 12.532], [1.057, 1.199, 8.38], [6.973, 10.341, 8.391], [4.412, 6.795, 5.055], [4.245, 4.676, 7.558], [9.366, 8.758, 5.203], [4.045, 2.17, 8.14], [7.988, 5.292, 13.862], [7.913, 9.271, 5.784], [8.308, 4.665, 5.96], [7.144, 5.593, 5.156], [2.264, 9.379, 8.531], [2.351, 2.588, 16.989], [2.872, 6.86, 5.776], [5.365, 10.351, 8.033], [4.483, 6.21, 9.573], [7.734, 9.245, 7.432], [3.449, 8.55, 10.975], [6.051, 6.814, 5.57], [2.017, 1.338, 10.971], [7.751, 3.126, 5.934], [7.297, 9.602, 11.324], [0.127, 2.933, 10.166], [1.684, 0.961, 13.638], [8.915, 7.058, 12.21], [1.903, 3.441, 7.02], [10.199, 9.759, 12.91], [0.908, 4.65, 6.497], [2.959, 5.774, 11.83], [2.229, 1.936, 12.475], [0.64, 10.018, 6.514], [0.274, 8.526, 6.023], [4.538, 0.976, 7.182], [0.741, 1.459, 9.943], [1.712, 7.989, 5.385], [7.457, 0.275, 12.437], [6.786, 9.307, 16.271], [2.338, 5.796, 20.124], [0.122, 2.155, 17.642], [10.311, 2.301, 19.917], [5.001, 2.612, 16.36], [2.338, 9.297, 20.127], [7.47, 4.099, 16.726], [5.037, 5.922, 17.822], [6.328, 5.836, 16.251], [7.689, 7.407, 16.569], [8.205, 7.771, 14.625], [3.804, 9.296, 21.524], [6.468, 0.553, 20.422], [7.584, 2.304, 20.125], [5.056, 5.802, 19.94], [6.468, 7.55, 20.422], [8.876, 5.491, 16.803], [5.099, 0.55, 21.897], [10.493, 1.859, 15.711], [7.914, 4.053, 21.941], [0.256, 9.279, 17.786], [6.419, 7.535, 18.288], [7.407, 2.67, 15.369], [7.581, 9.302, 20.127], [8.442, 0.294, 14.794], [3.804, 2.295, 21.524], [9.061, 2.301, 21.505], [10.353, 7.551, 21.872], [7.913, 0.554, 21.94], [10.309, 5.8, 19.917], [3.803, 5.796, 21.522], [5.056, 9.301, 19.941], [1.26, 7.515, 18.259], [0.151, 0.2, 14.6], [2.656, 7.545, 21.94], [0.649, 4.043, 18.322], [2.656, 4.046, 21.94], [5.099, 7.547, 21.897], [1.224, 0.546, 20.405], [1.171, 9.386, 15.859], [3.181, 8.604, 15.527], [1.224, 4.046, 20.402], [3.831, 10.41, 17.015], [2.656, 0.545, 21.945], [6.622, 9.623, 14.076], [9.061, 5.8, 21.504], [0.17, 5.876, 17.654], [2.797, 7.206, 14.192], [10.354, 4.048, 21.873], [6.266, 4.25, 18.308], [10.351, 0.55, 21.873], [5.099, 4.049, 21.898], [9.29, 0.121, 17.444], [5.057, 2.303, 19.941], [6.17, 0.671, 18.152], [4.106, 7.676, 17.008], [4.12, 1.729, 17.767], [5.832, 0.932, 14.357], [2.339, 2.294, 20.126], [7.695, 0.939, 16.629], [1.223, 7.547, 20.402], [9.06, 9.3, 21.505], [4.894, 2.715, 14.281], [7.583, 5.801, 20.125], [9.397, 7.797, 17.456], [0.022, 6.24, 14.111], [7.914, 7.55, 21.939], [6.468, 4.052, 20.423], [10.309, 9.3, 19.917], [4.694, 8.935, 14.296], [1.201, 0.543, 18.328], [3.241, 4.052, 14.838], [3.527, 4.768, 17.49], [5.325, 9.29, 17.809], [4.295, 7.546, 12.486], [7.838, 1.96, 13.476], [5.566, 6.046, 12.871], [1.355, 5.16, 16.121], [6.33, 3.499, 13.072], [9.326, 2.735, 12.544], [1.848, 5.515, 13.678], [8.57, 2.615, 17.6]]}, "structure_after_r2SCAN": {"cell_angstrom": [10.5, 10.5, 27.0], "elements": "O Si Si Si O O O Si O O O O O O O Si O O Si Si O O Si O O Si O O Si O Si O Si O Si O O O Si O O O O O Si Si O O O Si O O O O Si O O Si O O O O O Si O Si O Si Si Si O O O O Hf O O O Hf Hf O Hf O Hf Hf O O Hf O O O O Hf O O O O Hf Hf O O O Hf O O Hf O O O O Hf O Hf Hf O O Hf Hf Hf O O O O O O O O O Hf O O Hf Hf Hf Hf O O O O Hf O O O O O Sc Sc Sc O O O O Sc O", "tags": "0001010110010101001110110111000101111000000100001001010101111010110001011212121111122222121211121222222211212221121212112122121111212212112221111111111111", "positions_angstrom": [[7.743, 0.365, 5.389], [9.655, 6.299, 8.008], [7.18, 1.645, 6.264], [9.106, 6.038, 10.984], [1.966, 5.513, 5.591], [2.791, 4.201, 9.529], [10.245, 7.582, 7.223], [2.304, 8.448, 9.914], [10.248, 0.58, 10.603], [6.762, 8.245, 5.194], [7.498, 1.3, 7.842], [2.053, 6.844, 9.636], [8.402, 5.485, 7.357], [3.989, 2.306, 12.618], [0.429, 5.288, 7.929], [10.634, 3.589, 11.626], [3.124, 0.401, 6.615], [3.268, 7.054, 7.353], [10.25, 9.625, 11.304], [3.07, 5.698, 10.188], [7.737, 5.185, 11.217], [9.973, 4.476, 5.637], [6.988, 5.163, 12.676], [6.482, 8.698, 12.172], [5.882, 6.712, 7.182], [9.216, 6.73, 13.677], [8.84, 9.057, 10.742], [6.806, 10.234, 9.949], [1.796, 0.036, 7.485], [5.55, 1.588, 6.064], [4.544, 6.226, 7.94], [0.965, 8.78, 10.755], [3.195, 3.532, 8.032], [9.231, 6.632, 9.514], [2.908, 4.284, 16.176], [10.406, 5.161, 11.411], [1.587, 3.465, 12.424], [1.057, 1.199, 8.38], [6.973, 10.341, 8.391], [4.412, 6.795, 5.055], [4.245, 4.676, 7.558], [9.366, 8.758, 5.203], [4.045, 2.17, 8.14], [8.187, 5.423, 13.82], [7.913, 9.271, 5.784], [8.308, 4.665, 5.96], [7.144, 5.593, 5.156], [2.264, 9.379, 8.531], [2.642, 2.788, 16.831], [2.872, 6.86, 5.776], [5.365, 10.351, 8.033], [4.539, 6.22, 9.566], [7.734, 9.245, 7.432], [3.576, 8.585, 10.912], [6.051, 6.814, 5.57], [2.207, 1.444, 10.825], [7.751, 3.126, 5.934], [7.447, 9.632, 11.257], [0.225, 3.004, 10.124], [1.905, 1.011, 13.449], [9.093, 7.159, 12.135], [1.903, 3.441, 7.02], [10.316, 9.752, 12.903], [0.908, 4.65, 6.497], [3.107, 5.832, 11.816], [2.449, 2.027, 12.322], [0.64, 10.018, 6.514], [0.274, 8.526, 6.023], [4.538, 0.976, 7.182], [0.84, 1.528, 9.927], [1.712, 7.989, 5.385], [7.668, 0.316, 12.344], [7.083, 9.486, 16.138], [2.707, 6.013, 19.921], [0.469, 2.37, 17.431], [10.68, 2.518, 19.715], [5.243, 2.777, 16.198], [2.708, 9.513, 19.924], [7.812, 4.326, 16.485], [5.374, 6.118, 17.635], [6.651, 6.068, 16.085], [8.025, 7.607, 16.462], [8.444, 7.943, 14.513], [4.174, 9.512, 21.322], [6.838, 0.769, 20.22], [7.954, 2.52, 19.922], [5.426, 6.018, 19.737], [6.838, 7.767, 20.22], [9.211, 5.726, 16.621], [5.469, 0.766, 21.694], [10.809, 2.055, 15.52], [8.284, 4.269, 21.738], [0.591, 9.498, 17.609], [6.746, 7.743, 18.121], [7.651, 2.825, 15.226], [7.951, 9.519, 19.925], [8.68, 0.485, 14.676], [4.174, 2.512, 21.322], [9.431, 2.517, 21.302], [10.723, 7.768, 21.669], [8.282, 0.77, 21.737], [10.679, 6.016, 19.714], [4.173, 6.012, 21.319], [5.426, 9.518, 19.738], [1.625, 7.73, 18.051], [0.369, 0.349, 14.462], [3.026, 7.762, 21.738], [0.995, 4.273, 18.132], [3.026, 4.262, 21.737], [5.469, 7.764, 21.695], [1.594, 0.762, 20.202], [1.443, 9.566, 15.694], [3.42, 8.744, 15.41], [1.594, 4.262, 20.2], [4.119, 10.601, 16.859], [3.025, 0.762, 21.742], [6.841, 9.739, 13.995], [9.431, 6.016, 21.302], [0.505, 6.099, 17.464], [3.034, 7.327, 14.109], [10.724, 4.264, 21.67], [6.643, 4.457, 18.099], [10.721, 0.767, 21.67], [5.469, 4.266, 21.696], [9.64, 0.346, 17.26], [5.427, 2.519, 19.739], [6.489, 0.871, 17.979], [4.422, 7.861, 16.871], [4.406, 1.909, 17.619], [6.061, 1.064, 14.227], [2.708, 2.511, 19.924], [8.008, 1.169, 16.497], [1.593, 7.763, 20.2], [9.43, 9.517, 21.302], [5.095, 2.824, 14.118], [7.953, 6.018, 19.923], [9.732, 8.013, 17.342], [0.22, 6.395, 14.054], [8.284, 7.767, 21.736], [6.838, 4.268, 20.22], [10.679, 9.517, 19.715], [4.906, 9.093, 14.193], [1.561, 0.756, 18.138], [3.509, 4.185, 14.657], [3.867, 4.965, 17.282], [5.621, 9.482, 17.619], [4.482, 7.631, 12.415], [8.018, 2.051, 13.341], [5.743, 6.118, 12.837], [1.678, 5.339, 15.927], [6.547, 3.597, 12.962], [9.574, 2.834, 12.551], [2.045, 5.644, 13.621], [8.92, 2.862, 17.393]]}, "run_times": ["melt and quench of 2 cells with the learned potential PET-MAD, 64 runs (154 atoms): 1,883 to 4,346 s each on 4 vCPUs (AMD EPYC, Intel Xeon).", "r²SCAN relaxation, 128 runs (154 atoms): 101 to 874 s each on 16 vCPUs (AMD EPYC, Intel Xeon).", "HSE06 single point, 4 runs (154 atoms): 328 to 434 s each on 16 vCPUs (AMD EPYC)."]}